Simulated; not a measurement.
{"material": "amorphous SiO₂/largely crystalline HfO₂ with an oxide layer of 50% Bi and 50% Rb", "family": "dipole layers between amorphous silica and largely crystalline hafnia", "design": {"dopant": "Rb", "codopant": "Bi", "share": 50}, "added_cations_1e14_per_cm2": {"Bi": 3.63, "Rb": 3.63}, "method": "Learned potentials made this structure. NEP89 quenched the two films, and PET-MAD relaxed them, and then, with every mass set to 25 u, melted the middle of the stack at 5000 K, held it at 3200 K for 4.5 ps, cooled it to 1400 K in 9 ps and then to 100 K, and relaxed it. r²SCAN at 500 eV (PAW, Γ point, dipole correction) then relaxed it for up to 12 steps, towards 0.12 eV/Å. Atoms tagged 0 stayed where the potentials put them, and those tagged 2 moved as one body. The undoped stacks' and crystalline oxides' values were calculated beforehand in the DFT code, with the same PAW files. A threshold shift is the vacuum step of a blank, which is the same stack with a layer of HfO₂, less this stack's.", "check_against_measurements": "This method missed its check: for six elements, differences between mean shifts were 0.32 V off, where 0.25 was allowed and predicting no change gives 0.44. That supports a large change's direction, and not its size. The other quantities are unchecked. No measured shift was compared for Bi. No measured shift was compared for Rb.", "limits": "There is no silicon channel, gate metal or fixed charge, and the layer was put at the interface by hand. The potentials have no explicit long-range electrostatics. PET-MAD's energies favour large dipoles more than r²SCAN's do, so it probably exaggerates differences between layers. The slab's free faces can set its gap. The melt's height is fixed by an assumed volume for each oxide, which the added thickness mostly repeats.", "note": "This is one small glass. Its step scatters from glass to glass by 0.6 to 1.2 V, depending on the layer, so only the mean of many is a prediction. A state's shares are as the DFT code divides it among the atoms, and another division would give other shares.", "zero_of_the_shifts": "The blank only adds HfO₂ to HfO₂, which should shift nothing, yet its vacuum step lies 0.26 ± 0.05 V from that of the stack with no layer, for an unknown cause. So the zero of these shifts is unsure by about that much, and those from the blank were mostly more negative than the measured ones.", "threshold_shift_of_all_cells_V": {"mean": -1.422, "standard_error": 0.084, "cells": 125, "mean_from_the_stack_with_no_layer": -1.171}, "r2SCAN": {"vacuum_step_hafnia_less_silica_eV": 0.596, "slab_gap_eV": 2.566, "highest_filled_state_shares": {"O": 0.95, "Si": 0.0, "Hf": 0.05, "Bi": 0.0, "Rb": 0.0}, "lowest_empty_state_shares": {"O": 0.45, "Si": 0.03, "Hf": 0.0, "Bi": 0.5, "Rb": 0.01}, "threshold_shift_V": -2.14, "largest_force_left_eV_per_angstrom": 0.113, "dopants": {"Bi": {"effective_coordination_number": 3.82, "oxygen_bond_angstrom": 2.205, "share_of_its_oxygens_on_Si": 0.65, "share_of_its_oxygens_on_Hf": 0.35}, "Rb": {"effective_coordination_number": 6.57, "oxygen_bond_angstrom": 2.931, "share_of_its_oxygens_on_Si": 0.69, "share_of_its_oxygens_on_Hf": 0.42}}, "Si_O_Si_bridges": 41, "oxygens_on_one_Si": 14, "O_O_bonds": 0}, "structure_from_the_learned_potentials": {"cell_angstrom": [10.5, 10.5, 30.0], "elements": "O Si Si Si O O O Si O O O O O O O Si O O Si Si O O Si O O Si O O Si O Si O Si O Si O O O Si O O O O O Si Si O O O Si O O O O Si O O Si O O O O O Si O Si O Si Si Si O O O O O Hf O Hf O O Hf Hf Hf Hf Hf O O O Hf O O O O Hf O Hf O O O O O O O O O O O O O Hf O Hf Hf O Hf Hf O O O O Hf Hf O O O Hf O O Hf O Hf Hf Hf O O O Hf O O O O Hf O O Bi O Rb Rb Bi O Bi O Bi Rb O Rb O O O O", "tags": "1110101001101010110001001000111010000111111011110110101010000101001110101111211111112121212222212212122212221221222111112111222111222211221221211111111111111111", "positions_angstrom": [[2.785, 6.013, 15.28], [6.606, 9.232, 10.811], [1.24, 5.568, 15.999], [6.634, 8.382, 7.712], [4.926, 0.968, 13.835], [3.826, 2.789, 9.027], [8.083, 9.073, 11.402], [9.465, 2.589, 8.48], [0.504, 2.255, 8.016], [5.654, 8.128, 11.525], [1.13, 5.939, 10.282], [0.215, 10.23, 7.973], [3.676, 6.475, 11.961], [9.564, 5.928, 6.292], [5.886, 0.114, 11.303], [0.152, 10.073, 6.338], [10.034, 4.221, 11.349], [7.475, 3.616, 11.168], [8.408, 1.641, 6.043], [4.251, 2.934, 7.487], [5.741, 6.997, 7.714], [3.496, 9.784, 12.285], [5.97, 5.375, 7.635], [7.142, 5.053, 6.571], [6.334, 5.778, 11.817], [5.689, 0.572, 6.305], [8.088, 7.968, 7.169], [10.138, 7.206, 8.603], [8.966, 3.009, 11.319], [0.886, 4.013, 15.885], [6.27, 4.573, 10.702], [8.391, 1.663, 7.678], [3.628, 3.002, 10.603], [6.766, 9.087, 9.154], [2.854, 0.858, 6.351], [1.548, 0.157, 5.678], [4.211, 0.313, 5.635], [1.51, 0.643, 10.148], [0.62, 7.422, 9.881], [10.411, 1.52, 14.801], [4.812, 3.993, 11.035], [9.901, 10.269, 12.862], [2.156, 3.591, 10.935], [4.683, 4.481, 7.188], [9.417, 8.86, 12.264], [4.593, 6.031, 15.461], [5.08, 6.934, 14.05], [9.299, 2.14, 10.01], [3.076, 2.492, 6.426], [9.271, 1.002, 13.782], [1.361, 5.22, 12.841], [6.43, 4.784, 9.07], [10.468, 8.083, 11.261], [9.149, 4.119, 8.083], [5.191, 6.825, 12.386], [2.651, 0.53, 7.961], [5.068, 4.538, 15.265], [9.586, 7.378, 7.069], [9.504, 0.503, 5.644], [8.792, 3.213, 5.644], [6.974, 1.133, 5.454], [3.844, 1.662, 11.463], [6.045, 9.573, 6.799], [4.627, 0.492, 12.369], [5.433, 1.809, 7.341], [8.686, 4.574, 6.589], [9.048, 2.23, 12.691], [9.669, 7.689, 15.129], [1.074, 4.731, 11.329], [1.196, 0.878, 8.595], [10.354, 9.015, 15.704], [10.424, 8.464, 6.172], [8.524, 2.672, 20.907], [9.205, 7.865, 13.543], [10.169, 2.833, 18.735], [6.802, 4.15, 20.369], [10.223, 1.336, 22.731], [3.226, 4.38, 20.397], [6.917, 2.795, 18.884], [8.375, 3.224, 16.163], [0.34, 9.83, 17.483], [10.243, 3.982, 20.442], [10.105, 9.128, 20.522], [6.849, 9.119, 20.384], [6.723, 5.115, 24.119], [8.532, 10.446, 20.562], [4.975, 9.067, 24.484], [1.288, 5.234, 20.213], [4.975, 7.699, 23.013], [1.982, 8.719, 17.845], [3.219, 3.864, 22.533], [6.723, 6.582, 22.725], [10.227, 3.864, 22.536], [10.223, 5.113, 24.122], [3.221, 1.335, 22.728], [8.35, 1.416, 19.229], [4.97, 3.817, 24.484], [1.476, 9.063, 24.485], [5.21, 7.967, 20.641], [10.222, 6.583, 22.729], [5.045, 2.719, 20.795], [1.475, 3.816, 24.496], [1.472, 1.006, 24.546], [8.473, 1.01, 24.545], [6.446, 0.281, 19.245], [8.47, 6.261, 24.543], [6.73, 3.862, 22.536], [4.974, 1.008, 24.538], [3.306, 6.142, 19.047], [4.974, 2.449, 23.012], [6.731, 9.112, 22.53], [10.117, 2.478, 16.563], [1.472, 7.698, 23.01], [1.472, 6.26, 24.543], [8.474, 7.7, 23.011], [1.607, 7.141, 19.002], [5.069, 5.273, 20.553], [9.141, 0.683, 17.496], [3.494, 0.543, 19.121], [1.258, 7.938, 20.825], [10.223, 10.36, 24.116], [1.875, 1.599, 19.12], [1.515, 2.685, 20.856], [1.322, 1.141, 17.183], [3.225, 6.584, 22.729], [6.726, 10.363, 24.115], [10.225, 9.112, 22.529], [10.032, 8.246, 18.661], [5.043, 1.762, 18.88], [8.457, 7.92, 20.912], [1.472, 2.451, 23.02], [8.475, 2.453, 23.018], [3.222, 10.36, 24.115], [8.478, 3.818, 24.494], [0.508, 0.127, 19.511], [6.948, 7.993, 18.646], [3.222, 5.112, 24.12], [6.727, 1.334, 22.725], [3.289, 3.162, 18.816], [4.975, 6.26, 24.546], [8.477, 9.066, 24.486], [5.225, 6.718, 18.972], [3.222, 9.112, 22.528], [4.886, 6.895, 16.782], [3.185, 9.791, 10.131], [5.378, 1.58, 16.872], [2.681, 2.82, 14.185], [8.38, 5.047, 13.913], [8.466, 6.481, 18.208], [0.88, 6.051, 17.465], [2.158, 7.07, 13.283], [0.327, 6.5, 14.966], [6.444, 2.448, 15.279], [3.579, 10.055, 16.06], [8.649, 5.156, 20.213], [6.91, 9.471, 16.311], [8.437, 7.122, 15.965], [1.93, 8.26, 9.535], [6.6, 5.354, 18.612], [7.864, 0.722, 14.479]]}, "structure_after_r2SCAN": {"cell_angstrom": [10.5, 10.5, 30.0], "elements": "O Si Si Si O O O Si O O O O O O O Si O O Si Si O O Si O O Si O O Si O Si O Si O Si O O O Si O O O O O Si Si O O O Si O O O O Si O O Si O O O O O Si O Si O Si Si Si O O O O O Hf O Hf O O Hf Hf Hf Hf Hf O O O Hf O O O O Hf O Hf O O O O O O O O O O O O O Hf O Hf Hf O Hf Hf O O O O Hf Hf O O O Hf O O Hf O Hf Hf Hf O O O Hf O O O O Hf O O Bi O Rb Rb Bi O Bi O Bi Rb O Rb O O O O", "tags": "1110101001101010110001001000111010000111111011110110101010000101001110101111211111112121212222212212122212221221222111112111222111222211221221211111111111111111", "positions_angstrom": [[3.118, 6.09, 15.119], [6.786, 9.291, 10.778], [1.595, 5.62, 15.809], [6.634, 8.382, 7.712], [5.206, 0.962, 13.689], [3.826, 2.789, 9.027], [8.304, 9.123, 11.253], [9.465, 2.589, 8.48], [0.504, 2.255, 8.016], [5.884, 8.21, 11.538], [1.3, 5.914, 10.097], [0.215, 10.23, 7.973], [3.862, 6.566, 11.83], [9.564, 5.928, 6.292], [6.052, 0.178, 11.193], [0.152, 10.073, 6.338], [10.17, 4.293, 11.257], [7.604, 3.66, 11.141], [8.408, 1.641, 6.043], [4.251, 2.934, 7.487], [5.741, 6.997, 7.714], [3.679, 9.751, 12.201], [5.97, 5.375, 7.635], [7.142, 5.053, 6.571], [6.455, 5.817, 11.713], [5.689, 0.572, 6.305], [8.088, 7.968, 7.169], [10.138, 7.206, 8.603], [9.104, 3.084, 11.292], [1.267, 4.073, 15.633], [6.356, 4.561, 10.694], [8.391, 1.663, 7.678], [3.71, 2.99, 10.61], [6.766, 9.087, 9.154], [2.854, 0.858, 6.351], [1.548, 0.157, 5.678], [4.211, 0.313, 5.635], [1.543, 0.602, 10.134], [0.783, 7.408, 9.742], [10.838, 1.507, 14.539], [4.932, 3.925, 11.069], [10.177, 10.349, 12.59], [2.258, 3.588, 10.964], [4.683, 4.481, 7.188], [9.664, 8.918, 12.087], [4.925, 6.116, 15.315], [5.309, 7.053, 13.925], [9.353, 2.149, 10.008], [3.076, 2.492, 6.426], [9.626, 1.024, 13.61], [1.53, 5.4, 12.701], [6.43, 4.784, 9.07], [10.71, 8.114, 11.115], [9.149, 4.119, 8.083], [5.365, 6.893, 12.293], [2.651, 0.53, 7.961], [5.445, 4.651, 15.063], [9.586, 7.378, 7.069], [9.504, 0.503, 5.644], [8.792, 3.213, 5.644], [6.974, 1.133, 5.454], [3.924, 1.606, 11.389], [6.045, 9.573, 6.799], [4.794, 0.478, 12.262], [5.433, 1.809, 7.341], [8.686, 4.574, 6.589], [9.226, 2.325, 12.663], [10.025, 7.787, 14.942], [1.215, 4.799, 11.252], [1.196, 0.878, 8.595], [10.784, 9.112, 15.402], [10.424, 8.464, 6.172], [9.099, 2.757, 20.585], [9.502, 7.936, 13.374], [10.709, 2.917, 18.403], [7.356, 4.231, 20.066], [10.824, 1.444, 22.41], [3.767, 4.464, 20.096], [7.464, 2.893, 18.559], [8.795, 3.179, 15.836], [0.88, 9.903, 17.168], [10.813, 4.06, 20.131], [10.698, 9.254, 20.216], [7.421, 9.226, 20.107], [7.324, 5.223, 23.798], [9.112, 10.542, 20.249], [5.576, 9.175, 24.163], [1.839, 5.331, 19.943], [5.576, 7.807, 22.692], [2.498, 8.733, 17.45], [3.82, 3.973, 22.213], [7.324, 6.691, 22.404], [10.828, 3.973, 22.216], [10.824, 5.222, 23.801], [3.822, 1.444, 22.407], [8.879, 1.508, 18.939], [5.571, 3.926, 24.163], [2.077, 9.172, 24.164], [5.777, 8.07, 20.384], [10.823, 6.692, 22.408], [5.633, 2.794, 20.476], [2.076, 3.925, 24.175], [2.073, 1.115, 24.225], [9.074, 1.118, 24.224], [6.987, 0.386, 18.986], [9.07, 6.37, 24.222], [7.331, 3.971, 22.215], [5.575, 1.116, 24.217], [3.841, 6.207, 18.777], [5.575, 2.557, 22.692], [7.332, 9.22, 22.209], [10.562, 2.501, 16.286], [2.074, 7.807, 22.69], [2.073, 6.368, 24.222], [9.075, 7.809, 22.69], [2.157, 7.218, 18.707], [5.616, 5.353, 20.279], [9.672, 0.739, 17.222], [4.039, 0.624, 18.74], [1.851, 8.059, 20.492], [10.824, 10.469, 23.796], [2.436, 1.706, 18.751], [2.106, 2.786, 20.508], [1.851, 1.229, 16.829], [3.826, 6.693, 22.408], [7.326, 10.472, 23.794], [10.826, 9.221, 22.208], [10.582, 8.385, 18.356], [5.593, 1.853, 18.586], [9.053, 8.02, 20.574], [2.073, 2.56, 22.699], [9.076, 2.561, 22.697], [3.823, 10.468, 23.794], [9.079, 3.927, 24.174], [1.123, 0.215, 19.178], [7.467, 8.097, 18.391], [3.823, 5.221, 23.799], [7.328, 1.443, 22.405], [3.874, 3.256, 18.489], [5.576, 6.369, 24.225], [9.078, 9.175, 24.166], [5.757, 6.806, 18.75], [3.823, 9.22, 22.208], [5.29, 7.005, 16.594], [3.261, 9.796, 10.052], [5.931, 1.604, 16.574], [3.211, 2.931, 14.171], [8.425, 5.241, 13.88], [9.009, 6.61, 18.042], [1.292, 6.056, 17.296], [2.394, 7.21, 13.197], [0.658, 6.573, 14.824], [6.917, 2.415, 14.96], [4.108, 10.06, 15.818], [9.214, 5.231, 19.948], [7.273, 9.486, 16.132], [8.81, 7.247, 15.804], [2.064, 8.255, 9.306], [7.156, 5.466, 18.343], [8.246, 0.66, 14.341]]}, "run_times": ["melt and quench of 2 cells with the learned potential PET-MAD, 64 runs (160 atoms): 1,852 to 6,949 s each on 4 vCPUs (AMD EPYC, Intel Xeon).", "r²SCAN relaxation, 125 runs (160 atoms): 99 to 931 s each on 16 vCPUs (AMD EPYC, Intel Xeon).", "HSE06 single point, 3 runs (160 atoms): 389 to 431 s each on 16 vCPUs (AMD EPYC)."]}